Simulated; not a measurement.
{"title": "A matched pair for the selective deposition of TiN: TiI₄, with BuSH as the inhibitor, on Cu(111) and on SiOCH", "precursor": "TiI₄ [titanium tetraiodide]", "inhibitor": "BuSH [butanethiol]", "co-reactant": "NH₃ [ammonia]", "series": ["Selective deposition: each precursor, after BuSH [butanethiol], on two surfaces. The first is bare Cu(111), and the second is methylated amorphous SiO₂ (a model of SiOCH), with 2.8 Si–CH₃ and 1.4 OH per nm²"], "method": "Plane-wave PAW DFT, on periodic slabs. Learned potentials quenched any glass and proposed the poses and paths, and r²SCAN+rVV10 refined the lowest, so it gives the structures, bond lengths and charges. The other functionals' energies are single points on those structures, with hybrids only where the slab has a gap. A lower pose or path may exist, and only a few sorts of first reaction were searched. On a layer those were up to three sorts at what is left of the surface, and one attack on the inhibitor.", "known_errors": "Such calculations failed our test of whether they predict a measured selectivity. A kinetic rule, which we fixed beforehand, turned their energies into a call of growth on one surface, on the other, or with no selectivity. It was right for 22 of 50 published cases (44%), where always saying “no selectivity” is right for 25. Of the 25 selective cases it got 6 and had 3 backwards, and it called 9 of the other 25 selective. Where all the functionals agreed it was right for 19 of 38. On 24 further cases it got 11, as does that same guess. This tests the slabs, the energies and that rule together, and says nothing of any one energy's accuracy. The simpler comparisons of rates that are given here weren't tested themselves, and neither they nor the methods' agreement should be read as a forecast of whether or where a film grows. Each surface is one small, ideal patch, which is taken to stay as it is. A rate is that of the most reactive site that was found, however scarce, so a face with few such sites can seem as reactive as one with many. Steps, grain boundaries, dirt, later reactions, the precursor's decomposition in the gas and the growth of nuclei are left out, so a ratio of first steps' rates isn't a film's selectivity. This method's transition states missed our check against measurements: r²SCAN+rVV10 put 18 of 19, mostly of small molecules on silicon and metals, lower against the gas than experiments do, and was off by 0.38 eV on average (76% of their mean size, or 3.7 decades in a rate at 250 °C), and rev-vdW-DF2 by 0.30 eV (59%). A second check judged r²SCAN+rVV10's mean errors by pass marks that we fixed beforehand. Its measurements are mostly of small molecules, and its desorptions mostly of weakly bound ones, near 200 K. The 55 free-energy barriers to desorption from metals were 22% off, mostly too high, which passes, but is no better than guessing one value for all (rev-vdW-DF2 was 30% off, mostly too low, and misses). Without Au and Ag r²SCAN+rVV10's error is 32%, which would miss. The 31 on bare oxides and graphite were 18% off, which passes (rev-vdW-DF2 was 29% off, and misses). The 20 prefactors of desorption were 1.5 decades off, mostly too high, which only just passes, but is no better than guessing one value for all. The 16 free-energy barriers to a first reaction on metals were 26% off, mostly too low, which misses (rev-vdW-DF2 was 26% off, mostly too low, and misses). The 14 free-energy barriers to a layer's decomposition on metals were 51% off, mostly too high, which misses, and is no better than guessing one value for all (rev-vdW-DF2 was 50% off, and misses). The worst was four times too high, in a perfect layer that left its fragments no free site, and 3 more layers gave no value. The 10 chances that a precursor reacts at a collision were 4.2 decades off, too high in 8, which misses, and is no better than guessing one value for all (rev-vdW-DF2 was 4.0 decades off, too high in 8, and misses). About half of those references are our estimates from the dose that saturates a face, whereas the calculation is for its best site. The 12 chances that H₂ or CH₄ reacts at a collision with a metal were 1.6 decades off, too high in 12, which passes (rev-vdW-DF2 was 1.0 decades off, too high in 10, and passes). The 43 full layers' densities were 27% off, which misses. On metals the outcome was right for 42 of 43 molecules that react on heating, and 18 of 27 that leave whole, which misses. Another 5 of its slowest cases hadn't ended. No rate was checked for a precursor of Mo, Ru or Hf, on a native oxide, or for any precursor on a layer. The SiOCH slab may not be in its lowest form. ", "definitions": "Energies are electronic ones, in eV, with no zero-point term. A binding energy, a top and a reaction energy count from the surface and the molecule apart, and are negative where they lie lower. A reaction's top is its highest saddle, or what stands in for one, and its products may lie higher still. Its barrier is that top above the whole molecule's bound state, as it's given. No barrier was searched between that state and the gas or a path's start, so the desorption barrier is taken as the binding's size. A reaction's values are those of the site where its path was followed, and its product may lie lower at another. A table of the fastest reaction's rates takes each method's own fastest at each temperature. But on a layer each reaction's way in from the gas was followed too, and gives the top where it's the harder step. A layer's loss counts from the intact layer, with any co-reactant apart. It's that of one of the better-held molecules, so a weaker one may go sooner, and the last ones later. A method that has no value for it is given r²SCAN+rVV10's in the fates. Those and the uptakes are a freshly dosed layer's, before any co-reactant. A star marks what is bound to the surface, and ·H a molecule or ligand that has taken up a hydrogen.", "rates": {"about": "Rates are by transition-state theory, from each named method's energies on r²SCAN+rVV10's structures, with a value for each temperature. The spread is the range of the methods' logarithms. rev-vdW-DF2 and optB88-vdW are close kin, so their agreement shows little. Gases are ideal, with their translation, rigid rotation, symmetry number and spin. Calculated vibrations are r²SCAN+rVV10's harmonic ones, of the whole molecule and of the surface's light atoms that it engages. A small imaginary one counts as real, and any under 50 cm⁻¹ is raised to that. Vibrations from the clean face are r²SCAN+rVV10's harmonic ones for the same sort of state without the inhibitor, so they leave out any entropy that crowding takes. Estimated vibrations come from a rule of ours, which turns a gas's rigid motions into soft vibrations and is fitted to calculated ones, so their prefactors are only typical ones. On 919 calculated states, most of them outside that fit, it misses the free energy's thermal part by 12% on average (about 13-fold in a rate at 280 °C), and by far more with bulky ligands, so it's shifted to match a like calculated state where there is one. Every site is taken to cover 0.2 nm², to match the calculated one, to ignore its neighbours and to trap each molecule that strikes it while it's empty. Desorption follows from that by detailed balance. “At once” marks a constant over kT/h, about 10¹³ s⁻¹, where this theory fails and no spread is given. A reaction's rate is how fast an unreacted site is converted for good, if that were its only reaction. A product can fall back until its by-product leaves, or until a further step uses it up, which is assumed to take a second. Only the time that a site spends unreacted is counted, so a rate can exceed that step's. A layer's group that leaves as a molecule counts as lost only once it's in the gas. An H atom that splits off an arriving molecule on a metal is assumed not to return. The rate includes the wait for a molecule, so it can't exceed the collisions, and methods that all reach that limit may still differ on the barrier. Tunnelling, other conformers and a weakly bound molecule's free gliding are left out, so the spread isn't the whole error. These are single steps on an ideal face, and not rates of growth.", "celsius": [250, 400, 550], "pressures_Pa": {"precursor": 10, "inhibitor": 100, "co-reactant": 100}}, "surfaces": {"Cu(111)": {"is": "bare Cu(111)", "work_function_eV": {"r²SCAN+rVV10": 4.93}}, "SiOCH": {"is": "methylated amorphous SiO₂ (a model of SiOCH), with 2.8 Si–CH₃ and 1.4 OH per nm²", "note": "This is one patch of 1.5 nm² of one glass, whose sites differ from each other and from other patches'. It has strained small rings, and hollows about 5 Å deep. Its methyls are all on top, where a real low-k film also has them inside, and often pores.", "slab's_band_edges_from_the_vacuum_eV": {"r²SCAN+rVV10": {"highest_filled": -7.73, "lowest_empty": -1.43}, "HSE06-D3(BJ)": {"highest_filled": -8.57, "lowest_empty": -1.24}}}}, "precursor_on_the_clean_surfaces": {"Cu(111)": {"cell": "0.88 nm², 64 atoms before the gas, 4×4 k-points and 510 eV", "whole_molecule": {"held_by": "3 bonds between its Ti and the face's Cu and 9 bonds between its I and the face's Cu", "shortest_distances_Å": {"its Ti to the face's Cu": 2.45, "its I to the face's Cu": 2.67}, "its_most_stretched_bond": "Ti–I, by 16%", "bader_charge_of_the_bound_molecule_e": -0.41, "binding_energy_eV": {"r²SCAN+rVV10": -3.23, "rev-vdW-DF2": -2.26, "optB88-vdW": -2.21, "spread": "1.02 eV (32%)"}, "vibrations": "calculated", "desorption": {"log10_prefactor_per_second_at_400_C": 16.7, "log10_rate_constant_per_second": {"r²SCAN+rVV10": [-13.2, -6.5, -2.3], "rev-vdW-DF2": [-3.8, 0.8, 3.6], "optB88-vdW": [-3.3, 1.2, 4.0], "spread": [9.9, 7.7, 6.3]}}}, "fastest_reaction_by_r²SCAN+rVV10_at_400_C": {"equation": "TiI₄ → TiI₃* + I*", "doubts": ["Some of these results are doubtful; see the notes after them."], "sort": "scission of its Ti–I bond", "lengths_at_its_top_Å": {"Ti–I, parting": 3.94}, "bader_charge_of_the_gas's_atoms_at_its_end_e": -0.23, "reaction_energy_eV": {"r²SCAN+rVV10": -3.08, "rev-vdW-DF2": -2.32, "optB88-vdW": -2.29, "spread": "0.79 eV (26%)"}, "vibrations": "calculated", "log10_prefactor_per_second_at_400_C": 12.4, "notes_on_the_results": {"doubts": ["By r²SCAN+rVV10 at 400 °C its product mostly falls back, so its rate rests on the assumed further step, and would be higher if that is quicker, as when its parts move apart on the metal or one of them desorbs."]}}}, "SiOCH": {"cell": "1.45 nm², 109 atoms before the gas, 1×1 k-points and 540 eV", "whole_molecule": {"held_by": "no bond or hydrogen bond, going by distances", "shortest_distances_Å": {"its I to the face's H": 2.91}, "bader_charge_of_the_bound_molecule_e": 0.06, "binding_energy_eV": {"r²SCAN+rVV10": -0.6, "rev-vdW-DF2": -0.54, "optB88-vdW": -0.79, "HSE06-D3(BJ)": -0.92, "ωB97M-V": -0.69, "spread": "0.38 eV (63%)"}, "vibrations": "calculated", "desorption": {"log10_rate_constant_per_second": {"r²SCAN+rVV10": [12.6, "at once", "at once"], "rev-vdW-DF2": ["at once", "at once", "at once"], "optB88-vdW": [10.8, 12.2, 13.1], "HSE06-D3(BJ)": [9.6, 11.3, 12.3], "ωB97M-V": [11.8, 13.0, "at once"]}}}, "fastest_reaction_by_r²SCAN+rVV10_at_400_C": {"equation": "O–H* + TiI₄ → O–TiI₃* + HI", "sort": "exchange of its I with the face's O–H", "lengths_at_its_top_Å": {"O–H, parting": 1.27, "H–I, forming": 1.84, "Ti–O, forming": 1.9}, "reaction_energy_with_the_by_product_in_the_gas_eV": {"r²SCAN+rVV10": -0.45, "rev-vdW-DF2": -0.43, "optB88-vdW": -0.62, "HSE06-D3(BJ)": -0.72, "ωB97M-V": -0.68, "spread": "0.29 eV (64%)"}, "desorption_barrier_of_the_by_product_eV": {"r²SCAN+rVV10": 0.22, "rev-vdW-DF2": 0.19, "optB88-vdW": 0.28, "HSE06-D3(BJ)": 0.31, "ωB97M-V": 0.26, "spread": "0.12 eV (55%)"}, "vibrations": "calculated", "log10_prefactor_per_second_at_400_C": 12.3}}}, "inhibitor_on_the_clean_surfaces": {"Cu(111)": {"cell": "0.88 nm², 64 atoms before the gas, 4×4 k-points and 510 eV", "whole_molecule": {"held_by": "1 bond between its S and the face's Cu", "shortest_distances_Å": {"its S to the face's Cu": 2.34}, "bader_charge_of_the_bound_molecule_e": 0.05, "binding_energy_eV": {"r²SCAN+rVV10": -1.14, "rev-vdW-DF2": -0.9, "optB88-vdW": -1.0, "spread": "0.24 eV (21%)"}, "vibrations": "calculated", "desorption": {"log10_prefactor_per_second_at_400_C": 17.0, "log10_rate_constant_per_second": {"r²SCAN+rVV10": [7.0, 9.3, 10.7], "rev-vdW-DF2": [9.3, 11.1, 12.1], "optB88-vdW": [8.4, 10.4, 11.6], "spread": [2.3, 1.8, 1.4]}}}, "fastest_reaction_by_r²SCAN+rVV10_at_400_C": {"equation": "BuSH → SBu* + H*, by S–H scission", "doubts": ["Some of these results are doubtful; see the notes after them."], "sort": "scission of its S–H bond", "lengths_at_its_top_Å": {"S–H, parting": 1.67}, "bader_charge_of_the_gas's_atoms_at_its_end_e": -0.68, "reaction_energy_eV": {"r²SCAN+rVV10": -1.89, "rev-vdW-DF2": -1.42, "optB88-vdW": -1.44, "spread": "0.47 eV (25%)"}, "vibrations": "calculated", "log10_prefactor_per_second_at_400_C": 13.2, "notes_on_the_results": {"doubts": ["By r²SCAN+rVV10 at 400 °C its H could return within a second, so its rate holds only if that H is carried off.", "Its reaction energy is that of a lower form of the product, to which no way was calculated."]}}, "other_reactions": [{"equation": "BuSH → SH* + C₄H₉*", "doubts": ["Some of these results are doubtful; see the notes after them."], "r²SCAN+rVV10": {"reaction_energy_eV": -1.34}, "notes_on_the_results": {"doubts": ["At 400 °C its product mostly falls back.", "Its reaction energy is that of a lower form of the product, to which no way was calculated."]}}]}, "SiOCH": {"cell": "1.45 nm², 109 atoms before the gas, 1×1 k-points and 540 eV", "whole_molecule": {"held_by": "1 hydrogen bond between its S and the face's H and 1 hydrogen bond between its H and the face's O", "shortest_distances_Å": {"its S to the face's H": 2.22, "its H to the face's O": 2.27}, "bader_charge_of_the_bound_molecule_e": 0.06, "binding_energy_eV": {"r²SCAN+rVV10": -0.76, "rev-vdW-DF2": -0.75, "optB88-vdW": -0.96, "HSE06-D3(BJ)": -0.87, "ωB97M-V": -0.77, "spread": "0.21 eV (28%)"}, "vibrations": "calculated", "desorption": {"log10_prefactor_per_second_at_400_C": 16.7, "log10_rate_constant_per_second": {"r²SCAN+rVV10": [10.8, 12.1, 12.9], "rev-vdW-DF2": [10.8, 12.2, 13.0], "optB88-vdW": [8.8, 10.5, 11.6], "HSE06-D3(BJ)": [9.6, 11.2, 12.2], "ωB97M-V": [10.6, 12.0, 12.8], "spread": [2.0, 1.7, 1.4]}}}, "fastest_reaction_by_r²SCAN+rVV10_at_400_C": {"equation": "OH* + BuSH → SBu* + H₂O", "sort": "condensation of its S–H with the face's O–H group", "lengths_at_its_top_Å": {"S–H, parting": 1.76, "Si–O, parting": 1.8, "H–O, forming": 1.11, "Si–S, forming": 2.4}, "reaction_energy_with_the_by_product_in_the_gas_eV": {"r²SCAN+rVV10": 0.29, "rev-vdW-DF2": 0.25, "optB88-vdW": 0.14, "HSE06-D3(BJ)": 0.13, "ωB97M-V": 0.24, "spread": "0.16 eV (55%)"}, "desorption_barrier_of_the_by_product_eV": {"r²SCAN+rVV10": 0.32, "rev-vdW-DF2": 0.26, "optB88-vdW": 0.31, "HSE06-D3(BJ)": 0.26, "ωB97M-V": 0.28, "spread": "0.06 eV (19%)"}, "vibrations": "calculated and estimated", "log10_prefactor_per_second_at_400_C": 11.5}, "other_reactions": [{"equation": "BuSH → SBu* + H*, by S–H scission, opening one of the face's Si–O bonds", "r²SCAN+rVV10": {"reaction_energy_eV": -0.4}, "notes_on_the_results": {"doubts": ["At 400 °C its product mostly falls back."]}}]}}, "inhibitor_layers": {"Cu(111)": {"form": "a layer of C₄H₉S from BuSH, held by S–Cu bonds (BuSH → C₄H₉S* + ½ H₂)", "molecules_in_the_cell": 9, "molecules_per_nm2": 6.1, "height_Å": 7.9, "bonds_to_the_face": {"S–Cu": {"for_each_molecule": 3.0, "mean_Å": 2.31}}, "share_of_the_face_hidden_from_above": 0.97, "widest_opening_from_above_Å": 0.4, "widest_opening_with_one_missing_Å": 2.2, "energy_of_adding_the_first_eV": {"r²SCAN+rVV10": -1.59, "rev-vdW-DF2": -1.2, "optB88-vdW": -1.23, "spread": "0.39 eV (25%)"}, "loss_by_heat": {"equation": "C₄H₉S* → C₄H₉* + S*", "doubts": ["Some of these results are doubtful; see the notes after them."], "reaction_energy_eV": {"r²SCAN+rVV10": 1.39, "rev-vdW-DF2": 1.29, "optB88-vdW": 1.25, "spread": "0.14 eV (10%)"}, "vibrations": "calculated and estimated", "log10_rate_of_crossing_its_top_per_molecule_per_second": {"r²SCAN+rVV10": [-1.6, 1.6, 3.7], "rev-vdW-DF2": [-0.5, 2.5, 4.4], "optB88-vdW": [-0.3, 2.7, 4.6], "spread": [1.3, 1.1, 0.9]}, "notes_on_the_results": {"doubts": ["By r²SCAN+rVV10 at 400 °C its product mostly falls back, so its rate of crossing is an upper limit on its decomposing by this path.", "In C₄H₉S* → C₄H₉* + S* nothing was followed to the gas. Its products lie where the path ended, which may be far above their lowest places. So the molecule may decompose nearly as fast as it crosses that top."]}}, "loss_by_NH₃": {"equation": "C₄H₉S* + NH₃ → BuSH + NH₂*", "doubts": ["Some of these results are doubtful; see the notes after them."], "reaction_energy_with_the_by_product_in_the_gas_eV": {"r²SCAN+rVV10": 2.44, "rev-vdW-DF2": 2.21, "optB88-vdW": 2.37, "spread": "0.23 eV (9%)"}, "vibrations": "calculated", "log10_rate_per_molecule_per_second": {"r²SCAN+rVV10": [-15.4, -10.5, -7.8], "rev-vdW-DF2": [-13.3, -9.6, -7.5], "optB88-vdW": [-14.7, -10.0, -7.4], "spread": [2.1, 0.9, 0.4]}, "notes_on_the_results": {"doubts": ["A stretch of its way has no located saddle, and a higher one may lie there.", "This is of NH₃'s binding. No bound state of the whole molecule was found."]}}}, "SiOCH": {"no_layer": "No layer was built, since by r²SCAN+rVV10 the whole molecule leaves within a second even at 100 °C, and no reaction that was found would leave a lasting product within an hour at 1 kPa and up to 400 °C."}}, "precursor_on_a_full_layer": {"Cu(111)": {"note": "These take the layer as given, though r²SCAN+rVV10 doesn't show it to stay at 400 or 550 °C.", "cell": "1.48 nm², with 234 atoms in the slab and its layer, 2×2 k-points and a cutoff of 510 eV", "whole_molecule": {"held_by": "no bond or hydrogen bond, going by distances", "shortest_distances_Å": {"its I to an inhibitor's H": 3.27}, "height_of_its_Ti_above_the_undisturbed_layer's_highest_heavy_atom_Å": 4.2, "bader_charge_of_the_bound_molecule_e": -0.28, "binding_energy_eV": {"r²SCAN+rVV10": -0.62, "rev-vdW-DF2": -0.56, "optB88-vdW": -0.75, "spread": "0.19 eV (31%)"}, "vibrations": "estimated", "desorption": {"log10_rate_constant_per_second": {"r²SCAN+rVV10": [12.8, "at once", "at once"], "rev-vdW-DF2": ["at once", "at once", "at once"], "optB88-vdW": [11.5, 12.8, "at once"]}}}}}, "precursor_on_a_layer_with_one_molecule_missing": {"Cu(111)": {"note": "These take the layer as given, though r²SCAN+rVV10 doesn't show it to stay at 400 or 550 °C.", "cell": "1.48 nm², with 220 atoms in the slab and its layer, 2×2 k-points and a cutoff of 510 eV", "whole_molecule": {"held_by": "no bond or hydrogen bond, going by distances", "shortest_distances_Å": {"its I to an inhibitor's H": 3.12}, "height_of_its_Ti_above_the_undisturbed_layer's_highest_heavy_atom_Å": 2.0, "bader_charge_of_the_bound_molecule_e": -0.32, "binding_energy_eV": {"r²SCAN+rVV10": -0.94, "rev-vdW-DF2": -0.77, "optB88-vdW": -1.05, "spread": "0.28 eV (30%)"}, "vibrations": "estimated", "desorption": {"log10_prefactor_per_second_at_400_C": 17.4, "log10_rate_constant_per_second": {"r²SCAN+rVV10": [9.7, 11.4, 12.5], "rev-vdW-DF2": [11.3, 12.7, "at once"], "optB88-vdW": [8.6, 10.6, 11.8], "spread": [2.7, 2.1, null]}}}}}, "comparison": {"about": "These are calculated steps on ideal slabs, and no forecast of whether or where a film grows, even where the methods agree. A rule that we built on such steps called 22 of 50 published cases of selective deposition rightly (44%), where always saying “no selectivity” gets 25. What follows comes from the same states as the rates above. The precursor's uptake is how often an empty site gains it for at least a second. Where the bound molecule stays that long, every collision is assumed to count, less any that a calculated saddle before that state turns back. Otherwise it's the collisions times the chance of its likeliest reaction that leaves its central atom there. It has a range where a product can fall back or carry that atom off, or where the whole molecule, if it ignored its neighbours, would fill most sites but leaves within a second, as the further step that uses that state up takes a second or no time. Where r²SCAN+rVV10 has a by-product leave within that second, its calculated exit is the further step, and gives no range. By our own criterion the inhibitor stays where a lone molecule takes the layer's form within 100 s at 100 Pa, and then can't return to the gas within a second. A form that loses an H to a metal, or an acidic one to a bare metallic nitride's N or a metal's adsorbed O (whose hop to the metal is assumed), stays instead unless it's over 0.2 eV uphill in free energy, with that H adsorbed or gone as H₂ at 0.1 Pa, and always where we lack the H's energy. The layer is then taken to be complete, unless heat removes one of its molecules, or takes one over the top of a scission on a metal (other than a β hydrogen's), within a second, which may only thin it, and the precursor then has no rate. Nor has it where a form that wouldn't last crosses such a top, or loses one of two fragments other than H, sooner than it returns to the gas. Otherwise, where no form stays the surface is taken to be clean, though a few molecules may still break there, and where only another form does, whose layer wasn't calculated, the precursor has no rate. A layer is full by our own cut-off on what a further molecule gains, and a missing molecule's site is as it was before the inhibitor came. Further bonds, cross-links and reactions of a molecule's leftover ligands are left out, and only a few sorts of loss were searched. A form that has given off a by-product is assumed not to return, though on a hydroxylated oxide it might, by taking a neighbouring OH's proton.", "the_inhibitor's_fate": {"Cu(111)": {"r²SCAN+rVV10": ["stays", "may decompose", "thins or decomposes"], "rev-vdW-DF2": ["stays", "thins or decomposes", "thins or decomposes"], "optB88-vdW": ["stays", "thins or decomposes", "thins or decomposes"]}, "SiOCH": {"r²SCAN+rVV10": ["reacts too slowly to stay", "reacts too slowly to stay", "reacts too slowly to stay"], "rev-vdW-DF2": ["reacts too slowly to stay", "reacts too slowly to stay", "reacts too slowly to stay"], "optB88-vdW": ["reacts too slowly to stay", "reacts too slowly to stay", "reacts too slowly to stay"], "HSE06-D3(BJ)": ["reacts too slowly to stay", "reacts too slowly to stay", "reacts too slowly to stay"], "ωB97M-V": ["reacts too slowly to stay", "reacts too slowly to stay", "reacts too slowly to stay"]}}, "log10_of_the_precursor's_uptake_on_Cu(111)_over_that_on_SiOCH": {"without the inhibitor": {"r²SCAN+rVV10": [3.6, 3.9, 4.0], "rev-vdW-DF2": [4.2, 3.9, "1.3 to 4.4"], "optB88-vdW": [1.9, 2.0, "-0.4 to 2.9"], "spread": [2.3, 1.9, 4.4]}}, "at_400_C": {"the inhibitor": "By r²SCAN+rVV10, on Cu(111) the inhibitor may decompose, and on SiOCH it reacts too slowly to stay. On Cu(111) the layer's form lasts only if the H that it loses is carried off. On Cu(111) heat breaks up a better-held molecule of the layer in very roughly 10^-2 s (C₄H₉S* → C₄H₉* + S*, +1.4 eV), though its fragments lie so high, where its path ended, that they would nearly always rejoin. What that leaves can differ from the calculated gap.", "without the inhibitor": "By r²SCAN+rVV10, on Cu(111) the precursor binds by 3.2 eV and stays, and is assumed to be taken up at every collision, which is an upper limit, as any barrier on its way in is left out. On SiOCH the precursor is taken up by reacting (O–H* + TiI₄ → O–TiI₃* + HI), at about 10^0 s⁻¹. Its calculated uptake is at least tenfold faster on Cu(111) by all 3 methods. It's over 1 s⁻¹ on both by r²SCAN+rVV10 and optB88-vdW."}}, "run_times": {"about": "Measured hours of all the calculations that this pair draws on, most of which other records share. A card is a GPU.", "programs": ["dft", "dft", "PET-MAD-S 1.6.0", "dft-python", "simple-dftd3 1.7"], "r²SCAN+rVV10": {"core_hours": 2176.77}, "rev-vdW-DF2": {"core_hours": 187.9}, "optB88-vdW": {"core_hours": 190.26}, "HSE06-D3(BJ)": {"core_hours": 5.85, "card_hours": 0.04}, "ωB97M-V": {"core_hours": 25.3, "card_hours": 0.08}, "searches, and other runs": {"core_hours": 633.28, "card_hours": 0.19}}}